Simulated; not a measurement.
{"formula": "Y2Ir3AuSi4", "space_group": "P-4m2", "property": "electric field gradients and quadrupole couplings", "method": {"name": "r²SCAN", "program": "dft", "known_error": "These runs use's own PAW data, which differ from the ground state's."}, "notes": ["The gradients are for atoms at rest. Vzz is the tensor's principal value of largest size. A coupling is the size of eQVzz/h, for the isotope's tabulated quadrupole moment Q (Stone, IAEA, INDC(NDS)-0833, 2021). A site's number counts its element's sites in the structure's order.", "Spin–orbit coupling is left out, which can move the gradients at and beside Ir and Au. In our tests it moved some heavy elements' by next to nothing, and Bi's in Bi₂Se₃ by over half."], "caution": "Some of these results are doubtful; see the notes after them.", "structure": {"cell": {"a": 4.137, "c": 9.954}, "sites": [["Y", "2g", 0, 0.5, 0.2605], ["Ir", "1a", 0, 0, 0], ["Ir", "2g", 0, 0.5, 0.6244], ["Au", "1b", 0.5, 0.5, 0], ["Si", "1c", 0.5, 0.5, 0.5], ["Si", "1d", 0, 0, 0.5], ["Si", "2g", 0, 0.5, 0.8584]], "relaxed_in": "r²SCAN", "starting_structure": "a calculated one from the Alexandria database"}, "values": {"sites": {"Y": {"Vzz_1e21_V_per_m2": 4.59, "asymmetry": 0.35}, "Ir1": {"Vzz_1e21_V_per_m2": -17.0, "asymmetry": 0.0, "isotope": "191Ir", "quadrupole_coupling_size_MHz": 336, "highest_NQR_line_MHz": 168}, "Ir2": {"Vzz_1e21_V_per_m2": -2.3, "asymmetry": 0.98, "isotope": "191Ir", "quadrupole_coupling_size_MHz": 45.5, "highest_NQR_line_MHz": 26.1}, "Au": {"Vzz_1e21_V_per_m2": 8.73, "asymmetry": 0.0, "Vzz_axis": "along c", "isotope": "197Au", "quadrupole_coupling_size_MHz": 116, "highest_NQR_line_MHz": 57.8}, "Si1": {"Vzz_1e21_V_per_m2": -1.57, "asymmetry": 0.0}, "Si2": {"Vzz_1e21_V_per_m2": -1.73, "asymmetry": 0.0}, "Si3": {"Vzz_1e21_V_per_m2": 2.51, "asymmetry": 0.72}}}, "ground_state": {"method": "r²SCAN", "program": "dft", "energy_above_hull_meV_per_atom": 82, "magnetic_order": "none"}, "notes_on_the_results": {"notes": ["By Löwdin's projections in the DFT code, Au's d orbitals hold 9.51 electrons, and dxy + dx²−y² − (dxz + dyz)/2 − dz² is 0.00, with z along the axis of Vzz. These counts move charge from anions to cations, so they compare only between sites with like neighbours, and to about 0.03 electron. A positive imbalance makes Vzz more positive, but uneven p orbitals, which aren't counted, often outweigh it.", "The gradient at Au is less sure than the known error says. Those of linear gold(I) were 11 to 38% too small, and those of square-planar gold(III) up to 1.9 mm/s off, most of all where the measured one is near zero.", "The gradient at Ir1 and Ir2 is less sure than the known error says.", "At Y, Ir1, Ir2, Si1, Si2 and Si3, a coarser mesh of k-points may change the gradient by up to a quarter, or by 0.04 × 10²¹ V/m² where it is small.", "Where the asymmetry is near 1, Vzz's sign and axis say little."]}, "run_times": {"this_property": ["r²SCAN single point with electric field gradients (10 atoms, 2,352 k-points): 74 s on 4 vCPUs (Intel Xeon).", "r²SCAN single point with electric field gradients on a coarser k-mesh as a check (10 atoms, 1,152 k-points): 1.8 min on 4 vCPUs (Intel Xeon).", "r²SCAN single point (10 atoms, 576 k-points): 68 s on 4 vCPUs (Intel Xeon).", "Together these used 17 vCPU-minutes."]}}